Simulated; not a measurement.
{"formula": "TlGaI4", "space_group": "P2_1/c", "property": "Bader charges", "method": {"name": "r²SCAN+rVV10, with Bader's analysis of the density", "program": "our DFT code", "known_error": "In our tests on over 100 crystals, our DFT code's and VASP's mean charges of an element differed by 0.01 e in the median, and by about 0.3 e at most, in perchlorates, where our DFT code's match a calculation with all the electrons."}, "notes": ["A Bader charge is not an oxidation state: in a salt it's usually smaller, and in an alloy it also counts how the atoms share the space.", "Our own script averages the atoms' charges, and gives any maximum of the density on a bond between two like atoms of a non-metal or metalloid to those atoms.", "The values leave out spin–orbit coupling.", "The remaining notes are on the crystal's structure and ground state.", "Without spin–orbit coupling, the gap in r²SCAN+rVV10 of a halide of Tl or Pb is typically about 10% too narrow.", "With spin–orbit coupling a gap in r²SCAN+rVV10 is usually too narrow, so it needn't be nearer the real one than the gap without."], "caution": "The crystal's structure or ground state is in some doubt; see the notes after the results.", "values": {"mean_charges_e": {"Tl": 0.63, "Ga": 1.04, "I": -0.42}, "mean_basin_volumes_Å3": {"Tl": 33.0, "Ga": 14.9, "I": 48.7}}, "structure": {"cell": {"a": 7.943, "b": 7.779, "c": 15.937, "beta": 96.55}, "sites": [["Tl", "4e", 0.2416, 0.009, 0.1402], ["Ga", "4e", 0.2575, 0.14, 0.8608], ["I", "4e", 0.0786, 0.2311, 0.4696], ["I", "4e", 0.073, 0.1023, 0.7189], ["I", "4e", 0.3621, 0.657, 0.4131], ["I", "4e", 0.4953, 0.1462, 0.3389]], "relaxed_in": "r²SCAN+rVV10", "starting_structure": "a calculated one from the Materials Project"}, "ground_state": {"method": "r²SCAN+rVV10", "program": "our DFT code", "energy_above_hull_meV_per_atom": 0, "magnetic_order": "none"}, "notes_on_the_results": {"notes": ["The remaining notes are on the crystal's structure and ground state.", "Learned potentials relaxed some other structures of this formula and put them higher, and DFT didn't calculate them, so one may still be lower.", "The ground state's band edges weren't searched for again with spin–orbit coupling, so its gap with that may be too wide."]}, "run_times": {"this_property": ["Our DFT code, r²SCAN+rVV10 single point with Bader charges (24 atoms, 40 k-points): 37 s on 16 vCPUs (AMD EPYC)."]}}